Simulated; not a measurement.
{"formula": "BaF2", "space_group": "Fm-3m", "property": "the electronic and static permittivities, Born charges and optical vibrations at Γ", "method": {"name": "the dielectric response, starting from the crystal as relaxed in PBEsol", "program": "our DFT code", "run_in": "PBEsol", "as_run": ["Our DFT code calculated the response to a field and the vibrations at Γ by perturbation theory in PBEsol, for the relaxed crystal."], "by_quantity": ["birefringence: PBEsol, of the electrons alone, at long wavelengths; in size", "refractive index: PBEsol, of the electrons alone, at long wavelengths"], "in_general": "Perturbation theory gives the electronic permittivity and, except in most magnets, the Born charges. Where it can't take the ground state's functional, another stands in. Harmonic vibrations give the ions' part. Against measurements, r²SCAN's electronic permittivity was typically 5% off (HSE06's 2%), at worst 31% high or 66% low, and the top frequency 3%. Across 120 crystals, r²SCAN's static permittivity was typically 4% off below 20, and 21% above. Our DFT code gives the electrons' response and force constants. A repeat uses VASP. Our own scripts take slopes where runs give only forces or Berry phases, impose symmetry and sum rules, find the modes, and apply Gonze and Lee's formulas."}, "notes": ["Our DFT code calculated the response to a field and the vibrations at Γ by perturbation theory in PBEsol, for the relaxed crystal."], "values": {"electronic_permittivity": 2.42, "static_permittivity": 8.5, "refractive_index": 1.555, "birefringence": 0, "lowest_optical_vibration_at_Γ_in_cm⁻¹": 180, "highest_vibration_at_Γ_without_the_longitudinal_shift_in_cm⁻¹": 241, "highest_vibration_at_Γ_with_the_longitudinal_shift_in_cm⁻¹": 337}, "structure": {"cell": {"a": 6.137}, "sites": [["Ba", "4a", 0, 0, 0], ["F", "8c", 0.25, 0.25, 0.25]], "relaxed_in": "PBEsol", "starting_structure": "a measured one from the Crystallography Open Database"}, "notes_on_the_results": {"notes": ["Electronic permittivity ε∞, with the ions held: 2.42. Well below the gap and above the vibrations, the mean gives a refractive index of 1.555.", "Born charges in e, as means over directions: Ba +2.62, F −1.31.", "Static permittivity, with the ions free and the cell held: 8.48. The ions' part comes from the vibration at 180 cm⁻¹, whose kinetic energy is 78% F and 22% Ba.", "Optical vibrations at Γ, without the longitudinal shift, in cm⁻¹: 180* (×3), 241 (×3). Those marked * are infrared-active. The lowest one's kinetic energy is 78% F and 22% Ba, and the highest one's 100% F. With the field that a long polar wave brings, the highest frequency in any direction is 337 cm⁻¹, and that vibration's kinetic energy is 78% F and 22% Ba."]}, "run_times": {"this_calculation": ["Our DFT code, PBEsol DFPT Γ-point phonons, permittivity and Born charges with their ground state (3 atoms, 6×6×6 k-mesh): 8 s on 4 vCPUs (Intel Xeon)."]}}